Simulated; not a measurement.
{"formula": "Pd12SnBi3", "space_group": "P4/mmm", "property": "Mössbauer parameters", "of": {"nucleus": "119Sn"}, "method": {"name": "r²SCAN", "program": "dft", "known_error": "In our tests its isomer shifts missed 27 measured ones by 0.12 mm/s on average, and its splittings were typically a quarter off, and too large for tin(II)."}, "notes": ["The parameters are for atoms at rest. Velocities are for the γ ray of 23.87 keV. The splitting has the sign of eQVzz, for the excited level's tabulated quadrupole moment Q of −132 mb (Stone, IAEA, INDC(NDS)-0833, 2021).", "The isomer shift is against CaSnO₃ or SnO₂, from the density at the nucleus by a straight line that is fitted to the measured shifts of 27 sites. How well it ranks similar crystals hasn't been tested.", "Spin–orbit coupling is left out, which can move the gradients at and beside Sn and Bi. In our tests it moved some heavy elements' by next to nothing, and Bi's in Bi₂Se₃ by over half."], "structure": {"cell": {"a": 4.08, "c": 16.282}, "sites": [["Pd", "1a", 0, 0, 0], ["Pd", "1b", 0, 0, 0.5], ["Pd", "2g", 0, 0, 0.2471], ["Pd", "4i", 0, 0.5, 0.1188], ["Pd", "4i", 0, 0.5, 0.3734], ["Sn", "1c", 0.5, 0.5, 0], ["Bi", "1d", 0.5, 0.5, 0.5], ["Bi", "2h", 0.5, 0.5, 0.2461]], "relaxed_in": "r²SCAN", "starting_structure": "a calculated one from the Alexandria database"}, "values": {"sites": {"Sn": {"isomer_shift_mm_per_s": 1.67, "quadrupole_splitting_mm_per_s": 0.15, "Vzz_1e21_V_per_m2": -1.79, "asymmetry": 0, "Vzz_axis": "along c"}}}, "ground_state": {"method": "r²SCAN", "program": "dft", "energy_above_hull_meV_per_atom": 21, "magnetic_order": "none"}, "notes_on_the_results": {"notes": ["By Löwdin's projections, Sn's valence shell holds 1.42 s and 2.49 p electrons, of which the p orbital along the axis of Vzz holds 0.84 electrons, and the two across it 0.82 each on average. These counts move charge from anions to cations, so they compare only between sites with like neighbours, and to about 0.03 electron. In our tests an imbalance of under 0.2 electron followed the gradient poorly. In a few test crystals an s electron was worth about +3.6 mm/s of shift, and a p electron −0.4."]}, "run_times": {"this_property": ["r²SCAN single point with electric field gradients (16 atoms, 676 k-points): 12 s on 16 vCPUs (AMD EPYC).", "r²SCAN single point with electric field gradients (16 atoms, 324 k-points): 32 s on 4 vCPUs (AMD EPYC).", "r²SCAN single point (16 atoms, 768 k-points): 17 s on 16 vCPUs (AMD EPYC).", "Together these used 9.9 vCPU-minutes."]}}